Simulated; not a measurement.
{"material": "amorphous SiO₂/largely crystalline HfO₂ with an oxide layer of 75% Na and 25% Dy", "family": "dipole layers between amorphous silica and largely crystalline hafnia", "design": {"dopant": "Na", "codopant": "Dy", "share": 25}, "added_cations_1e14_per_cm2": {"Dy": 1.81, "Na": 5.44}, "method": "Learned potentials made this structure. NEP89 quenched the two films, and PET-MAD relaxed them, and then, with every mass set to 25 u, melted the middle of the stack at 5000 K, held it at 3200 K for 4.5 ps, cooled it to 1400 K in 9 ps and then to 100 K, and relaxed it. r²SCAN in our DFT code at 500 eV (PAW, Γ point, dipole correction) then relaxed it for up to 12 steps, towards 0.12 eV/Å. Atoms tagged 0 stayed where the potentials put them, and those tagged 2 moved as one body. The undoped stacks' and crystalline oxides' values were calculated beforehand in our DFT code, with the same PAW files. A threshold shift is the vacuum step of a blank, which is the same stack with a layer of HfO₂, less this stack's. The learned potential is poor for open 4f shells, so it melted Y in place of Dy, and only the DFT relaxation tells the two apart. There Dy is trivalent, with its 4f electrons held in the core, so their levels are left out of the gap.", "check_against_measurements": "This method missed its check: for six elements, differences between mean shifts were 0.32 V off, where 0.25 was allowed and predicting no change gives 0.44. That supports a large change's direction, and not its size. The other quantities are unchecked. Measured with Dy alone, in other stacks: about −0.25 V from a 1 nm cap, of which an unknown share reached the interface (Van Elshocht et al., Journal of Vacuum Science and Technology B 27, 209, 2009). No measured shift was compared for Na.", "limits": "There is no silicon channel, gate metal or fixed charge, and the layer was put at the interface by hand. The potentials have no explicit long-range electrostatics. PET-MAD's energies favour large dipoles more than r²SCAN's do, so it probably exaggerates differences between layers. The slab's free faces can set its gap. The melt's height is fixed by an assumed volume for each oxide, which the added thickness mostly repeats.", "note": "This is one small glass. Its step scatters from glass to glass by 0.6 to 1.2 V, depending on the layer, so only the mean of many is a prediction. A state's shares are as our DFT code divides it among the atoms, and another division would give other shares.", "caution": "Some of these results are doubtful; see the notes after them.", "zero_of_the_shifts": "The blank only adds HfO₂ to HfO₂, which should shift nothing, yet its vacuum step lies 0.26 ± 0.05 V from that of the stack with no layer, for an unknown cause. So the zero of these shifts is unsure by about that much, and those from the blank were mostly more negative than the measured ones.", "threshold_shift_of_all_cells_V": {"mean": -1.34, "standard_error": 0.082, "cells": 127, "mean_from_the_stack_with_no_layer": -1.087}, "r2SCAN": {"vacuum_step_hafnia_less_silica_eV": -0.547, "slab_gap_eV": 3.194, "highest_filled_state_shares": {"O": 0.93, "Si": 0.05, "Hf": 0.0, "Dy": 0.0, "Na": 0.02}, "lowest_empty_state_shares": {"O": 0.62, "Si": 0.13, "Hf": 0.1, "Dy": 0.02, "Na": 0.13}, "threshold_shift_V": -1.38, "largest_force_left_eV_per_angstrom": 0.098, "dopants": {"Dy": {"effective_coordination_number": 4.46, "oxygen_bond_angstrom": 2.189, "share_of_its_oxygens_on_Si": 0.44, "share_of_its_oxygens_on_Hf": 0.56}, "Na": {"effective_coordination_number": 3.56, "oxygen_bond_angstrom": 2.354, "share_of_its_oxygens_on_Si": 0.68, "share_of_its_oxygens_on_Hf": 0.32}}, "Si_O_Si_bridges": 45, "oxygens_on_one_Si": 6, "O_O_bonds": 0}, "structure_from_the_learned_potentials": {"cell_angstrom": [10.5, 10.5, 28.0], "elements": "O O O O Si O O Si Si Si O O Si O O O O Si Si O O O O O Si Si O Si O O O O O Si Si Si O Si Si Si Si O O O O O O Si O O O O O O O O O O Si Si Si O O Si O O Si O O O Si O O O O O Hf O O Hf O O O O Hf O O O O O O O Hf O Hf O Hf O O Hf O O Hf Hf Hf Hf O Hf Hf O O Hf O O Hf O O O O O O Hf Hf O Hf O O O O O Hf Hf Hf O O Hf O Hf O O Hf O O O Dy O O Na Na Na Na Na O O O Dy O Na", "tags": "10110100000110001001000101100101011111111000110110010101111011101001000121111222212212211111221112221112111221121212212121112112121222221221122211111111111111", "positions_angstrom": [[3.727, 7.496, 10.873], [8.428, 9.501, 7.225], [1.444, 2.522, 9.282], [1.351, 8.352, 12.074], [6.46, 1.243, 5.748], [9.347, 5.97, 9.433], [7.334, 5.438, 5.465], [0.918, 10.482, 6.263], [5.293, 10.36, 7.993], [8.407, 6.592, 5.924], [3.147, 2.494, 5.831], [0.458, 5.265, 13.129], [8.481, 7.064, 10.323], [2.041, 4.934, 5.802], [6.105, 4.55, 7.715], [6.341, 0.931, 7.341], [5.205, 0.078, 9.599], [0.314, 2.493, 8.075], [7.405, 8.448, 7.92], [10.202, 10.368, 9.649], [0.814, 1.424, 6.985], [8.409, 8.034, 5.093], [5.873, 8.886, 7.532], [4.563, 5.146, 9.982], [0.693, 5.272, 6.669], [4.931, 1.501, 10.405], [7.716, 5.646, 13.492], [3.574, 0.929, 5.877], [9.287, 2.164, 8.468], [3.412, 1.744, 10.848], [3.861, 0.274, 7.352], [0.83, 1.157, 11.526], [2.281, 0.068, 5.364], [0.861, 9.382, 9.083], [2.755, 8.825, 11.334], [1.47, 5.0, 11.954], [8.661, 1.593, 11.205], [0.433, 6.372, 9.314], [9.896, 0.532, 11.088], [7.394, 2.187, 12.069], [10.282, 8.459, 12.569], [7.872, 6.982, 7.416], [10.147, 10.115, 5.314], [5.003, 0.852, 5.078], [6.006, 1.416, 11.618], [2.272, 9.517, 9.889], [0.218, 3.897, 7.334], [6.933, 5.302, 12.162], [9.303, 7.496, 11.632], [9.927, 5.966, 5.898], [1.153, 6.205, 7.897], [7.251, 6.161, 10.816], [7.592, 0.254, 5.088], [3.731, 9.68, 12.211], [3.555, 4.084, 7.842], [9.632, 9.929, 12.242], [5.387, 5.809, 12.38], [5.349, 2.719, 9.404], [1.852, 2.182, 10.793], [6.264, 4.364, 6.083], [4.159, 5.999, 11.317], [0.294, 7.944, 9.51], [1.211, 5.612, 10.477], [4.898, 4.13, 8.756], [7.682, 2.084, 13.614], [6.743, 2.852, 5.634], [3.355, 4.049, 6.216], [1.627, 3.41, 11.804], [0.94, 9.397, 7.466], [4.732, 4.597, 5.528], [8.635, 9.6, 5.616], [7.71, 8.313, 9.539], [4.548, 9.499, 21.106], [8.38, 9.514, 17.293], [8.431, 0.794, 19.296], [5.907, 4.306, 19.047], [9.647, 4.176, 17.376], [7.316, 0.753, 22.866], [2.018, 9.498, 20.9], [0.776, 2.5, 22.488], [7.316, 7.756, 22.878], [8.281, 6.206, 17.108], [7.316, 4.248, 22.872], [4.873, 4.254, 22.914], [4.308, 0.875, 17.421], [4.873, 7.748, 22.917], [4.552, 2.502, 21.101], [8.419, 7.723, 19.275], [9.447, 4.061, 15.438], [8.4, 4.246, 19.104], [3.137, 4.265, 19.227], [0.258, 2.39, 17.259], [6.021, 2.5, 22.495], [9.795, 9.499, 21.109], [4.45, 4.267, 17.475], [3.022, 5.913, 17.152], [7.015, 2.536, 18.831], [4.874, 0.752, 22.917], [7.267, 6.008, 20.917], [6.02, 9.499, 22.498], [0.634, 4.281, 18.858], [3.119, 7.707, 19.19], [9.712, 0.702, 17.705], [0.771, 6.0, 22.491], [1.744, 2.513, 18.777], [1.866, 9.489, 18.777], [0.39, 9.515, 17.253], [3.433, 7.75, 21.386], [6.016, 6.001, 22.498], [0.637, 0.716, 19.112], [0.25, 6.107, 17.02], [8.68, 7.752, 21.399], [3.054, 2.503, 17.248], [7.266, 9.501, 20.913], [7.004, 6.04, 18.706], [4.55, 6.002, 21.098], [10.128, 4.254, 22.919], [5.574, 2.549, 17.444], [2.07, 7.753, 22.864], [5.888, 0.551, 18.727], [9.796, 6.004, 21.105], [1.749, 5.982, 18.735], [7.118, 9.51, 18.852], [3.128, 0.758, 19.253], [3.436, 4.251, 21.383], [5.905, 7.999, 18.541], [5.023, 4.108, 15.476], [2.023, 2.502, 20.9], [5.57, 5.972, 17.29], [2.07, 4.247, 22.857], [4.268, 7.596, 17.263], [3.438, 0.75, 21.383], [8.684, 4.252, 21.398], [10.129, 0.752, 22.917], [9.799, 2.504, 21.105], [0.775, 9.498, 22.49], [10.101, 8.053, 14.09], [8.686, 0.751, 21.395], [2.069, 0.748, 22.854], [8.174, 2.323, 17.167], [9.698, 7.801, 17.654], [2.02, 6.006, 20.904], [10.127, 7.748, 22.922], [7.272, 2.506, 20.911], [9.573, 5.988, 14.598], [0.62, 7.727, 19.049], [3.323, 9.532, 17.29], [3.414, 5.72, 14.639], [10.111, 2.772, 13.734], [4.034, 9.649, 14.425], [8.093, 3.789, 9.181], [6.18, 6.163, 15.126], [5.113, 0.735, 15.618], [7.151, 3.761, 11.623], [2.981, 5.482, 12.311], [6.412, 2.44, 15.398], [4.495, 7.686, 15.372], [5.752, 9.089, 11.364]]}, "structure_after_r2SCAN": {"cell_angstrom": [10.5, 10.5, 28.0], "elements": "O O O O Si O O Si Si Si O O Si O O O O Si Si O O O O O Si Si O Si O O O O O Si Si Si O Si Si Si Si O O O O O O Si O O O O O O O O O O Si Si Si O O Si O O Si O O O Si O O O O O Hf O O Hf O O O O Hf O O O O O O O Hf O Hf O Hf O O Hf O O Hf Hf Hf Hf O Hf Hf O O Hf O O Hf O O O O O O Hf Hf O Hf O O O O O Hf Hf Hf O O Hf O Hf O O Hf O O O Dy O O Na Na Na Na Na O O O Dy O Na", "tags": "10110100000110001001000101100101011111111000110110010101111011101001000121111222212212211111221112221112111221121212212121112112121222221221122211111111111111", "positions_angstrom": [[3.771, 7.489, 10.862], [8.428, 9.501, 7.225], [1.461, 2.508, 9.264], [1.38, 8.324, 12.048], [6.46, 1.243, 5.748], [9.328, 5.969, 9.443], [7.334, 5.438, 5.465], [0.918, 10.482, 6.263], [5.293, 10.36, 7.993], [8.407, 6.592, 5.924], [3.147, 2.494, 5.831], [0.405, 5.214, 13.054], [8.484, 7.083, 10.333], [2.041, 4.934, 5.802], [6.105, 4.55, 7.715], [6.341, 0.931, 7.341], [5.223, 0.073, 9.595], [0.314, 2.493, 8.075], [7.405, 8.448, 7.92], [10.237, 10.366, 9.652], [0.814, 1.424, 6.985], [8.409, 8.034, 5.093], [5.873, 8.886, 7.532], [4.552, 5.14, 9.976], [0.693, 5.272, 6.669], [4.952, 1.497, 10.392], [7.708, 5.604, 13.467], [3.574, 0.929, 5.877], [9.287, 2.164, 8.468], [3.432, 1.707, 10.825], [3.861, 0.274, 7.352], [0.857, 1.174, 11.524], [2.281, 0.068, 5.364], [0.872, 9.365, 9.08], [2.782, 8.804, 11.314], [1.468, 4.994, 11.919], [8.694, 1.57, 11.187], [0.414, 6.367, 9.306], [9.934, 0.519, 11.094], [7.434, 2.195, 12.024], [10.321, 8.439, 12.574], [7.872, 6.982, 7.416], [10.147, 10.115, 5.314], [5.003, 0.852, 5.078], [6.035, 1.432, 11.596], [2.294, 9.474, 9.863], [0.218, 3.897, 7.334], [6.936, 5.279, 12.128], [9.318, 7.501, 11.636], [9.927, 5.966, 5.898], [1.153, 6.205, 7.897], [7.226, 6.219, 10.833], [7.592, 0.254, 5.088], [3.745, 9.683, 12.179], [3.555, 4.084, 7.842], [9.694, 9.922, 12.257], [5.372, 5.704, 12.372], [5.35, 2.714, 9.385], [1.885, 2.177, 10.772], [6.264, 4.364, 6.083], [4.158, 5.985, 11.318], [0.273, 7.939, 9.498], [1.211, 5.588, 10.437], [4.898, 4.13, 8.756], [7.725, 2.11, 13.568], [6.743, 2.852, 5.634], [3.355, 4.049, 6.216], [1.726, 3.42, 11.766], [0.94, 9.397, 7.466], [4.732, 4.597, 5.528], [8.635, 9.6, 5.616], [7.726, 8.329, 9.534], [4.525, 9.395, 20.987], [8.374, 9.416, 17.176], [8.416, 0.696, 19.173], [5.902, 4.205, 18.942], [9.651, 4.079, 17.278], [7.294, 0.649, 22.747], [1.996, 9.394, 20.781], [0.754, 2.396, 22.369], [7.293, 7.652, 22.758], [8.268, 6.107, 16.968], [7.293, 4.144, 22.753], [4.85, 4.15, 22.795], [4.287, 0.775, 17.309], [4.85, 7.644, 22.798], [4.529, 2.398, 20.982], [8.404, 7.618, 19.151], [9.516, 3.988, 15.348], [8.384, 4.146, 18.982], [3.12, 4.16, 19.11], [0.241, 2.283, 17.154], [5.999, 2.396, 22.376], [9.772, 9.395, 20.99], [4.433, 4.165, 17.386], [3.001, 5.808, 17.033], [7.004, 2.432, 18.715], [4.852, 0.648, 22.798], [7.245, 5.904, 20.798], [5.997, 9.395, 22.379], [0.624, 4.179, 18.75], [3.103, 7.6, 19.066], [9.701, 0.597, 17.586], [0.748, 5.896, 22.372], [1.728, 2.404, 18.659], [1.854, 9.39, 18.656], [0.394, 9.416, 17.138], [3.41, 7.646, 21.267], [5.993, 5.897, 22.379], [0.616, 0.607, 18.999], [0.248, 6.018, 16.935], [8.658, 7.648, 21.28], [3.029, 2.394, 17.124], [7.243, 9.397, 20.794], [6.999, 5.938, 18.585], [4.528, 5.898, 20.979], [10.106, 4.15, 22.8], [5.54, 2.444, 17.361], [2.047, 7.649, 22.745], [5.875, 0.428, 18.591], [9.774, 5.9, 20.986], [1.731, 5.886, 18.62], [7.111, 9.406, 18.737], [3.11, 0.662, 19.13], [3.414, 4.147, 21.264], [5.897, 7.909, 18.404], [4.996, 4.0, 15.388], [2.0, 2.398, 20.781], [5.553, 5.866, 17.196], [2.047, 4.143, 22.738], [4.253, 7.488, 17.154], [3.415, 0.646, 21.264], [8.661, 4.148, 21.278], [10.107, 0.648, 22.798], [9.776, 2.4, 20.986], [0.752, 9.394, 22.371], [10.157, 8.014, 14.089], [8.664, 0.647, 21.276], [2.047, 0.644, 22.735], [8.145, 2.225, 17.036], [9.696, 7.712, 17.547], [1.997, 5.902, 20.785], [10.104, 7.644, 22.802], [7.249, 2.402, 20.792], [9.558, 5.938, 14.56], [0.603, 7.637, 18.945], [3.316, 9.429, 17.174], [3.39, 5.606, 14.604], [10.145, 2.71, 13.687], [3.93, 9.554, 14.395], [8.104, 3.803, 9.149], [6.159, 6.05, 15.054], [5.094, 0.639, 15.508], [7.214, 3.764, 11.54], [2.948, 5.543, 12.308], [6.384, 2.339, 15.314], [4.479, 7.574, 15.27], [5.778, 9.109, 11.371]]}, "notes_on_the_results": {"known_limit": "Where our DFT code holds a lanthanide's 4f shell in the core, it uses pslibrary's PAW files with an added f projector. That projector was set by agreement with VASP, so a repeat in VASP isn't wholly independent. "}, "run_times": ["melt and quench of 2 cells with the learned potential PET-MAD, 64 runs (158 atoms): 2,603 to 5,170 s each on 4 vCPUs (AMD EPYC, Intel Xeon).", "r²SCAN relaxation in our DFT code, 127 runs (158 atoms): 119 to 779 s each on 16 vCPUs (AMD EPYC, Intel Xeon).", "HSE06 single point in our DFT code, 4 runs (158 atoms): 431 to 1,361 s each on 16 vCPUs (AMD EPYC, Intel Xeon)."]}